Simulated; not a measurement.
{"formula": "Sc3CrMn8", "space_group": "P1", "property": "Bader charges", "method": {"name": "r²SCAN, with Bader's analysis of the density", "program": "our DFT code", "known_error": "In our tests on over 100 crystals, our DFT code's and VASP's mean charges of an element differed by 0.01 e in the median, and by about 0.3 e at most, in perchlorates, where our DFT code's match a calculation with all the electrons."}, "notes": ["Sites are numbered by element in the order of the structure's list, and are given only where an element's atoms differ by 0.05 e or more.", "A Bader charge is not an oxidation state: in a salt it's usually smaller, and in an alloy it also counts how the atoms share the space.", "Our own script averages the atoms' charges, and gives any maximum of the density on a bond between two like atoms of a non-metal or metalloid to those atoms.", "Electrons between the atoms, as in an electride, count as an atom's unless the density has a maximum there.", "The remaining notes are on the crystal's structure and ground state.", "r²SCAN puts the magnetic metals Cr, Fe and Co too low in energy beside many of their compounds, so one that has been made can seem unstable, most of all where that element is among its competing phases.", "A non-collinear magnetic order, of which none was calculated, may be lower.", "r²SCAN can give a metal moments that are too large, or that the real one lacks, and can choose the wrong order.", "r²SCAN's large moments on Mn made several metals' volumes over 5% too large in our tests."], "values": {"mean_charges_e": {"Sc": 1.45, "Cr": 0.17, "Mn": -0.56}, "charges_of_unlike_sites_e": {"Mn1": -0.56, "Mn2": -0.56, "Mn3": -0.55, "Mn4": -0.64, "Mn5": -0.48, "Mn6": -0.59, "Mn7": -0.72, "Mn8": -0.41}, "mean_basin_volumes_Å3": {"Sc": 12.1, "Cr": 17.2, "Mn": 18.4}}, "structure": {"cell": {"a": 5.2, "b": 5.221, "c": 9.002, "alpha": 89.89, "beta": 73.26, "gamma": 60.46}, "sites": [["Sc", "1a", 0, 0, 0], ["Sc", "1a", 0.0102, 0.4885, 0.4849], ["Sc", "1a", 0.252, 0.868, 0.6202], ["Cr", "1a", 0.2743, 0.3792, 0.1075], ["Mn", "1a", 0.1213, 0.9122, 0.3088], ["Mn", "1a", 0.1285, 0.4257, 0.8103], ["Mn", "1a", 0.6056, 0.9566, 0.296], ["Mn", "1a", 0.6091, 0.9313, 0.812], ["Mn", "1a", 0.6199, 0.4374, 0.3088], ["Mn", "1a", 0.6243, 0.4386, 0.802], ["Mn", "1a", 0.6456, 0.1754, 0.5564], ["Mn", "1a", 0.6549, 0.6747, 0.0581]], "relaxed_in": "r²SCAN", "starting_structure": "a calculated one from the Alexandria database"}, "ground_state": {"method": "r²SCAN", "program": "our DFT code", "energy_above_hull_meV_per_atom": 58, "magnetic_order": "antiferromagnetic"}, "notes_on_the_results": {"notes": ["The remaining notes are on the crystal's structure and ground state.", "The crystal's relaxation began in space group R3m with 12 atoms in the primitive cell, and didn't keep that symmetry."]}, "run_times": {"this_property": ["Our DFT code, r²SCAN single point with Bader charges (24 atoms, 240 k-points, spin-polarised): 5.0 min on 16 vCPUs (AMD EPYC)."]}}